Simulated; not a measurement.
{"material": "amorphous SiO₂/largely crystalline HfO₂ with an oxide layer of 50% Ce and 50% Yb, at 3.6×10¹⁴ cations/cm²", "family": "thinner and thicker dipole layers between amorphous silica and largely crystalline hafnia", "design": {"dopant": "Ce", "codopant": "Yb", "share": 50, "cations": 4}, "added_cations_1e14_per_cm2": {"Ce": 1.81, "Yb": 1.81}, "method": "Learned potentials made this structure. NEP89 quenched the two films, and PET-MAD relaxed them, and then, with every mass set to 25 u, melted the middle of the stack at 5000 K, held it at 3200 K for 4.5 ps, cooled it to 1400 K in 9 ps and then to 100 K, and relaxed it. r²SCAN in VASP at 420 eV (PAW, Γ point, dipole correction) then relaxed it for up to 12 steps, towards 0.12 eV/Å. Atoms tagged 0 stayed where the potentials put them, and those tagged 2 moved as one body. A threshold shift is the vacuum step of a blank, which is the same stack with a layer of HfO₂, less this stack's. The learned potential is poor for open 4f shells, so it melted Lu in place of Yb, and only the DFT relaxation tells the two apart. There Yb is trivalent, with its 4f electrons held in the core, so their levels are left out of the gap. Our DFT code has no PAW file of Eu, Gd or Yb with 4f in the core, so VASP calculated these cells. The undoped ones are our DFT code's. The blank's layer has as many cations as this one. What HSE06 adds to the blank is taken from a blank with eight. No cell was tested for whether bonds still join the silica to the hafnia.", "check_against_measurements": "At this dose the method failed its check. With La, Al and Y, mean shifts from the blank were 0.165 V off, where predicting no shift gives 0.166, though the three came out in the measured order. From the stack with no layer, which wasn't the check's zero, they were 0.05 V off. The measured values were interpolated or scaled from other doses, and the other elements and quantities are unchecked at this one. No measured shift was compared for Ce. No measured shift was compared for Yb.", "limits": "There is no silicon channel, gate metal or fixed charge, and the layer was put at the interface by hand. The potentials have no explicit long-range electrostatics. PET-MAD's energies favour large dipoles more than r²SCAN's do, so it probably exaggerates differences between layers. The slab's free faces can set its gap. The melt's height is fixed by an assumed volume for each oxide, which the added thickness mostly repeats.", "note": "This is one small glass. Its step scatters from glass to glass by 0.6 to 1.2 V, depending on the layer, so only the mean of many is a prediction. A state's shares are of its weight inside VASP's PAW spheres, and another division would give other shares.", "zero_of_the_shifts": "The blank only adds HfO₂ to HfO₂, which should shift nothing, yet its vacuum step lies 0.21 ± 0.05 V from that of the stack with no layer, for an unknown cause. So the zero of these shifts is unsure by about that much, and those from the blank were mostly more negative than the measured ones.", "threshold_shift_of_all_cells_V": {"mean": -0.228, "standard_error": 0.074, "cells": 122, "mean_from_the_stack_with_no_layer": -0.015}, "r2SCAN": {"vacuum_step_hafnia_less_silica_eV": -0.661, "slab_gap_eV": 1.205, "highest_filled_state_shares": {"Si": 0.0, "O": 0.94, "Hf": 0.06, "Yb": 0.0, "Ce": 0.0}, "lowest_empty_state_shares": {"Si": 0.0, "O": 0.01, "Hf": 0.0, "Yb": 0.0, "Ce": 0.99}, "threshold_shift_V": -1.146, "largest_force_left_eV_per_angstrom": 0.236, "dopants": {"Ce": {"effective_coordination_number": 4.8, "oxygen_bond_angstrom": 2.2, "share_of_its_oxygens_on_Si": 0.27, "share_of_its_oxygens_on_Hf": 0.73}, "Yb": {"effective_coordination_number": 5.11, "oxygen_bond_angstrom": 2.178, "share_of_its_oxygens_on_Si": 0.5, "share_of_its_oxygens_on_Hf": 0.8}}, "Si_O_Si_bridges": 43, "oxygens_on_one_Si": 10, "O_O_bonds": 0}, "structure_from_the_learned_potentials": {"cell_angstrom": [10.5, 10.5, 28.0], "elements": "Si O O Si O O Si O O O O O O O O O O O Si Si O Si O O O O Si Si O O Si O O Si Si O Si O Si Si O O O O Si Si O O O O O O O Si Si O O O Si Si Si O O Si O O O Si O O O Si O Hf Hf O Hf O O O Hf O O Hf O O O O O O Hf Hf Hf O O O O Hf O Hf Hf O O Hf Hf O O Hf O Hf Hf O Hf O Hf O Hf O O O O O Hf O O Hf O O O Hf O O O O O O O O O O O Hf O Hf Yb O O O Ce O Ce Yb O O O", "tags": "11011001011100100110111101100100010001010000011110010010001101101000101011122212211221222112121122221112122112222112111122112212112121122122111211111111111", "positions_angstrom": [[2.655, 9.593, 11.061], [3.495, 6.55, 9.851], [6.627, 9.704, 5.415], [0.803, 3.641, 12.636], [0.216, 5.476, 16.951], [6.718, 4.893, 7.609], [4.509, 2.993, 8.322], [5.882, 2.97, 9.269], [7.6, 8.615, 7.707], [1.908, 0.173, 11.999], [5.269, 6.729, 11.641], [5.655, 8.8, 9.853], [5.556, 5.339, 5.272], [1.045, 4.351, 5.933], [3.79, 8.806, 11.926], [8.348, 3.036, 8.272], [1.243, 9.675, 5.546], [7.883, 4.938, 9.888], [3.436, 2.955, 11.611], [0.204, 8.68, 6.322], [2.619, 6.303, 12.269], [5.286, 8.326, 11.43], [9.862, 9.337, 10.409], [3.65, 10.222, 9.96], [4.457, 6.346, 7.391], [8.752, 6.174, 11.987], [3.846, 5.958, 11.353], [7.862, 9.688, 6.492], [9.864, 2.401, 6.235], [2.439, 2.424, 10.398], [4.021, 10.445, 8.432], [7.293, 3.114, 5.824], [2.915, 6.08, 5.299], [0.898, 2.604, 9.854], [3.371, 5.82, 8.454], [4.822, 3.277, 6.743], [7.117, 3.914, 8.853], [1.689, 8.544, 10.253], [1.555, 5.878, 6.188], [8.652, 6.309, 10.39], [3.652, 4.265, 8.872], [3.831, 10.454, 5.311], [1.917, 5.953, 7.769], [3.85, 1.557, 8.521], [6.113, 4.17, 6.27], [9.241, 0.316, 10.418], [7.737, 7.581, 10.058], [2.371, 3.208, 12.809], [6.346, 9.177, 12.296], [1.891, 1.73, 6.164], [5.171, 9.845, 7.45], [10.38, 1.308, 9.778], [8.015, 0.734, 6.981], [0.844, 2.901, 6.669], [8.392, 6.252, 13.578], [9.223, 9.119, 5.814], [2.683, 10.059, 7.596], [0.941, 3.118, 8.282], [0.261, 8.344, 9.5], [7.188, 8.858, 9.279], [2.395, 0.167, 6.109], [4.175, 4.366, 11.332], [9.586, 7.235, 14.187], [8.362, 2.306, 6.801], [7.743, 10.387, 9.702], [4.749, 7.971, 5.393], [0.517, 7.113, 5.931], [4.431, 6.442, 5.777], [10.107, 6.828, 9.716], [0.293, 8.938, 7.93], [0.32, 3.586, 11.062], [5.069, 9.499, 5.851], [7.371, 7.896, 17.982], [6.168, 2.13, 18.463], [6.742, 7.606, 15.869], [3.673, 9.077, 20.909], [4.79, 7.328, 21.197], [6.155, 0.325, 22.67], [5.583, 3.882, 14.4], [3.671, 5.582, 20.909], [4.788, 0.327, 21.195], [0.816, 9.306, 13.986], [5.65, 2.432, 16.519], [7.454, 9.071, 22.298], [3.673, 2.079, 20.907], [10.16, 7.308, 19.163], [8.923, 5.574, 20.909], [6.199, 2.071, 20.711], [8.598, 0.321, 22.72], [2.454, 7.048, 15.266], [9.717, 1.619, 17.34], [2.205, 9.075, 22.302], [1.249, 4.426, 18.173], [3.349, 3.829, 22.721], [6.338, 1.025, 14.024], [4.678, 3.568, 19.118], [8.598, 3.82, 22.719], [4.788, 3.83, 21.195], [8.603, 7.323, 22.726], [7.45, 2.07, 22.296], [3.425, 7.268, 16.847], [3.054, 5.506, 17.924], [9.992, 4.021, 19.064], [2.202, 2.077, 22.297], [6.95, 4.225, 15.804], [0.906, 3.828, 22.671], [8.924, 9.071, 20.908], [0.668, 8.962, 18.538], [0.863, 2.912, 16.969], [10.042, 7.323, 21.201], [10.038, 3.822, 21.196], [0.953, 9.066, 20.718], [7.453, 5.572, 22.298], [10.422, 0.31, 18.806], [5.842, 8.97, 18.549], [3.354, 7.33, 22.728], [9.672, 9.135, 15.224], [4.818, 7.334, 19.077], [8.623, 3.087, 16.242], [3.011, 1.22, 14.754], [6.201, 9.069, 20.714], [6.161, 7.323, 22.671], [1.363, 0.748, 13.87], [10.243, 0.588, 15.688], [6.156, 3.826, 22.669], [2.202, 5.578, 22.301], [2.461, 8.612, 17.914], [0.949, 2.071, 20.713], [7.91, 1.333, 18.158], [4.843, 2.104, 14.652], [6.2, 5.573, 20.713], [5.08, 8.605, 16.674], [0.951, 5.571, 20.715], [6.901, 4.338, 18.044], [8.7, 0.923, 11.8], [3.348, 0.329, 22.72], [8.922, 2.07, 20.905], [7.737, 9.221, 15.429], [0.911, 7.322, 22.676], [0.907, 0.327, 22.671], [5.227, 0.373, 18.941], [5.146, 5.358, 18.489], [10.238, 8.444, 16.886], [10.038, 0.322, 21.196], [10.205, 4.104, 15.271], [0.176, 2.48, 13.635], [6.961, 6.863, 14.028], [8.393, 4.73, 14.217], [6.534, 0.74, 12.041], [0.534, 5.002, 13.444], [8.774, 5.905, 18.277], [1.294, 7.096, 13.597], [4.552, 1.946, 12.217], [7.986, 6.006, 16.336], [5.322, 5.967, 16.569]]}, "structure_after_r2SCAN": {"cell_angstrom": [10.5, 10.5, 28.0], "elements": "Si O O Si O O Si O O O O O O O O O O O Si Si O Si O O O O Si Si O O Si O O Si Si O Si O Si Si O O O O Si Si O O O O O O O Si Si O O O Si Si Si O O Si O O O Si O O O Si O Hf Hf O Hf O O O Hf O O Hf O O O O O O Hf Hf Hf O O O O Hf O Hf Hf O O Hf Hf O O Hf O Hf Hf O Hf O Hf O Hf O O O O O Hf O O Hf O O O Hf O O O O O O O O O O O Hf O Hf Yb O O O Ce O Ce Yb O O O", "tags": "11011001011100100110111101100100010001010000011110010010001101101000101011122212211221222112121122221112122112222112111122112212112121122122111211111111111", "positions_angstrom": [[2.671, 9.496, 11.047], [3.443, 6.488, 9.886], [6.627, 9.704, 5.415], [0.731, 3.413, 12.644], [-0.052, 5.061, 16.96], [6.718, 4.893, 7.609], [4.509, 2.993, 8.322], [5.884, 2.965, 9.256], [7.6, 8.615, 7.707], [1.851, -0.021, 12.029], [5.257, 6.577, 11.586], [5.615, 8.642, 9.768], [5.556, 5.339, 5.272], [1.045, 4.351, 5.933], [3.828, 8.699, 11.871], [8.348, 3.036, 8.272], [1.243, 9.675, 5.546], [7.888, 4.901, 9.887], [3.364, 2.813, 11.616], [0.204, 8.68, 6.322], [2.597, 6.173, 12.306], [5.295, 8.172, 11.358], [9.854, 9.279, 10.396], [3.668, 10.193, 9.966], [4.457, 6.346, 7.391], [8.741, 6.056, 11.973], [3.807, 5.826, 11.363], [7.862, 9.688, 6.492], [9.864, 2.401, 6.235], [2.373, 2.304, 10.388], [4.021, 10.445, 8.432], [7.293, 3.114, 5.824], [2.915, 6.08, 5.299], [0.847, 2.525, 9.826], [3.371, 5.82, 8.454], [4.822, 3.277, 6.743], [7.117, 3.914, 8.853], [1.708, 8.482, 10.193], [1.555, 5.878, 6.188], [8.668, 6.257, 10.384], [3.652, 4.265, 8.872], [3.831, 10.454, 5.311], [1.917, 5.953, 7.769], [3.85, 1.557, 8.521], [6.113, 4.17, 6.27], [9.201, 0.242, 10.398], [7.756, 7.524, 10.042], [2.316, 3.083, 12.819], [6.423, 9.017, 12.148], [1.891, 1.73, 6.164], [5.171, 9.845, 7.45], [10.305, 1.245, 9.71], [8.015, 0.734, 6.981], [0.844, 2.901, 6.669], [8.236, 5.93, 13.534], [9.223, 9.119, 5.814], [2.683, 10.059, 7.596], [0.941, 3.118, 8.282], [0.268, 8.3, 9.482], [7.163, 8.783, 9.27], [2.395, 0.167, 6.109], [4.114, 4.221, 11.332], [9.384, 6.887, 14.251], [8.362, 2.306, 6.801], [7.696, 10.314, 9.709], [4.749, 7.971, 5.393], [0.517, 7.113, 5.931], [4.431, 6.442, 5.777], [10.118, 6.78, 9.707], [0.293, 8.938, 7.93], [0.256, 3.45, 11.067], [5.069, 9.499, 5.851], [7.091, 7.331, 17.943], [5.886, 1.62, 18.37], [6.506, 7.138, 15.81], [3.381, 8.548, 20.783], [4.498, 6.8, 21.072], [5.863, -0.203, 22.544], [5.42, 3.442, 14.281], [3.379, 5.054, 20.784], [4.496, -0.201, 21.069], [0.543, 8.993, 13.901], [5.401, 2.016, 16.428], [7.162, 8.542, 22.173], [3.381, 1.551, 20.782], [9.855, 6.828, 19.051], [8.631, 5.046, 20.784], [5.907, 1.543, 20.586], [8.306, -0.207, 22.595], [2.22, 6.687, 15.24], [9.494, 1.264, 17.32], [1.913, 8.547, 22.177], [1.007, 3.994, 18.133], [3.057, 3.301, 22.596], [6.08, 0.61, 14.0], [4.436, 3.062, 19.0], [8.306, 3.291, 22.594], [4.496, 3.302, 21.07], [8.311, 6.795, 22.601], [7.158, 1.542, 22.17], [3.187, 6.813, 16.822], [2.808, 5.003, 17.813], [9.705, 3.428, 18.939], [1.91, 1.549, 22.172], [6.718, 3.782, 15.727], [0.614, 3.299, 22.546], [8.633, 8.542, 20.783], [0.4, 8.48, 18.451], [0.663, 2.531, 16.885], [9.75, 6.794, 21.075], [9.746, 3.294, 21.07], [0.662, 8.538, 20.593], [7.161, 5.044, 22.173], [10.132, -0.176, 18.694], [5.583, 8.454, 18.464], [3.062, 6.801, 22.603], [9.405, 8.8, 15.172], [4.532, 6.821, 18.96], [8.409, 2.716, 16.159], [2.763, 0.85, 14.746], [5.909, 8.541, 20.589], [5.869, 6.795, 22.546], [1.115, 0.404, 13.879], [9.984, 0.256, 15.629], [5.864, 3.298, 22.544], [1.91, 5.05, 22.176], [2.211, 8.122, 17.896], [0.657, 1.543, 20.588], [7.664, 0.958, 18.039], [4.585, 1.718, 14.593], [5.908, 5.044, 20.588], [4.836, 8.108, 16.604], [0.659, 5.043, 20.59], [6.656, 3.882, 17.957], [8.655, 0.837, 11.787], [3.057, -0.2, 22.594], [8.63, 1.542, 20.78], [7.484, 8.783, 15.495], [0.619, 6.794, 22.551], [0.615, -0.201, 22.545], [4.984, -0.141, 18.816], [4.885, 4.862, 18.384], [10.041, 8.066, 16.768], [9.747, -0.207, 21.071], [9.978, 3.777, 15.222], [0.099, 2.212, 13.587], [6.778, 6.52, 13.938], [8.207, 4.37, 14.07], [6.477, 0.616, 12.041], [0.398, 4.741, 13.476], [8.497, 5.374, 18.198], [1.092, 6.828, 13.556], [4.439, 1.742, 12.202], [7.752, 5.537, 16.226], [5.103, 5.475, 16.474]]}, "run_times": ["melt and quench of 2 cells with the learned potential PET-MAD, 64 runs (155 atoms): 1,972 to 4,486 s each on 4 vCPUs (AMD EPYC, Intel Xeon).", "r²SCAN relaxation in VASP, 128 runs (155 atoms): 1,279 to 12,850 s each on 16 vCPUs (AMD EPYC, Intel Xeon).", "HSE06 single point in VASP, 4 runs (155 atoms): 1,274 to 2,523 s each on 16 vCPUs (AMD EPYC, Intel Xeon)."]}